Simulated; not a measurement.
{"material": "KNbO₃/BaSn₀.₇₅Ti₀.₂₅O₃ on BaSn₀.₇₅Ti₀.₂₅O₃(001)", "family": "junctions of perovskite oxides", "design": {"substrate": "BaSn0.75Ti0.25O3", "face": "001", "first": "KNbO3", "second": "BaSn0.75Ti0.25O3"}, "junction": "KNbO₃/BaSn₀.₇₅Ti₀.₂₅O₃ on BaSn₀.₇₅Ti₀.₂₅O₃(001)", "structure": "perovskite", "substrate": "BaSn₀.₇₅Ti₀.₂₅O₃", "face": "(001)", "method": {"program": "dft", "version": "0.2.0 for most permittivities and relaxations of superlattices", "settings": "PAW at 520 eV. Each layer is relaxed in r²SCAN as a strained bulk crystal. Its band edges are those of a dielectric-dependent hybrid, which is PBE0 with its share of exact exchange set once to the inverse of the layer's electronic permittivity in r²SCAN. r²SCAN adds the shifts from a finer k-mesh and from spin–orbit coupling. The potentials at the atoms of an r²SCAN superlattice line up the two layers, whose middles are held while the interfaces relax, and the barriers are the mean of its two interfaces'."}, "check_against_measurements": {"summary": "The barrier for holes was compared with five measured junctions (Schafranek et al., 2011; Treske et al., 2015; Baniecki et al., 2017; Kim et al., 2019; Hoffmann et al., 2026), which are too few for a verdict. Two of the five are photoemission values that their authors think 0.3 and 0.4 eV too small, and two more junctions were left out since laboratories disagree. Its mean error was 0.58 eV in a value, more than the measured values' mean size of 0.34 eV, and 0.43 eV in a change between two junctions, which beats predicting no change (0.73 eV) only through one of the five. Two barriers calculated as 1.1 eV were measured as 0.16 and 0.30 eV, and one calculated as −0.54 eV as 0.15 eV. HSE06, which hadn't been chosen beforehand, did better on the same five, with 0.37 eV in a value and 0.16 eV in a change. The barrier for electrons did worse than predicting no change, with a mean error of 1.2 eV on six junctions, whose values were derived from valence offsets and gaps, or from tunnelling fits that their authors call underestimates (Kim et al., 2017 and 2019; Cho et al., 2021). Alloys and the gaps are unchecked.", "properties": {"barrier for holes": {"bar": "missed, with too few cases, an error in a change of 0.43 eV, against a bar of 0.35 and 0.73 for predicting no change, and an error in a value of 0.58 eV, against a bar of 0.17", "least_change_taken_as_resolved": "0.75 eV"}}, "failed": {"barrier for electrons": "an error in a change of 0.83 eV, against a bar of 0.13 and 0.27 for predicting no change"}}, "warnings": "An alloy is one small ordered cell, the interfaces are undoped, and the atoms don't vibrate. Whether a layer could be grown, or would relax its strain, separate or take another structure, is untested. Each bulk layer keeps a centre of inversion, so a ferroelectric is calculated unpolarised. The superlattice's free planes can polarise. In five junctions with a titanate, barring their moves in the plane changed the r²SCAN line-up by up to 0.05 eV. Relaxed in the DFT code's r²SCAN, eleven alloys' lattice constants lay from 0.1% below to 0.8% above the interpolated ones, so an alloy's strains can be out by that much. Two B cations in equal amounts are in rock-salt order, whose gap may be far from a random alloy's. The layers share an AO plane at one interface and a BO₂ plane at the other, and the barriers are the mean of the two. Those planes leave no charge even where the cations' valences differ, so any electron gas is left out.", "definitions": "The barrier for electrons is the second layer's conduction edge less the first's, and that for holes is the first's valence edge less the second's. Of the four methods, the last is the result, and the only one that the check against measurements speaks of. The substrate only sets the lattice in the plane. Strain is positive under tension, against a lattice that in an alloy is interpolated linearly between calculated ones.", "barriers_from_the_first_layer_into_the_second_eV": {"r²SCAN": {"electrons": 0.9, "holes": 0.247}, "HSE06": {"electrons": 0.874, "holes": 0.352}, "dielectric-dependent hybrid": {"electrons": 0.957, "holes": 0.623}, "that hybrid with spin–orbit coupling": {"electrons": 0.994, "holes": 0.62}}, "calculated_alignment": "straddling (type I)", "layers": [{"material": "KNbO₃", "is_an_ordered_model_of_an_alloy": false, "strains_along_the_cell_vectors_in_the_plane_percent": [2.51, 2.51], "principal_strains_in_the_plane_percent": [2.51, 2.51], "strain_along_the_growth_percent": -0.89, "mean_bonds_A": {"Nb–O": 2.026}, "mean_B_O_B_angles_degrees": {"in the plane": 180.0, "across the plane": 180.0}, "electronic_permittivity_r2scan": 5.88, "share_of_exact_exchange": 0.17, "orbitals_of_the_edges_r2scan": {"valence": {"O 2p": 1.0}, "conduction": {"Nb 4d": 1.0}}, "gap_eV": {"r²SCAN": 1.79, "HSE06": 2.652, "dielectric-dependent hybrid": 2.734, "that hybrid with spin–orbit coupling": 2.7}, "structure_before_relaxing_A": {"symbols": ["O", "O", "O", "O", "O", "O", "O", "O", "O", "O", "O", "O", "Nb", "Nb", "Nb", "Nb", "K", "K", "K", "K"], "cell": [[5.794, 0.0, 0.0], [0.0, 5.794, 0.0], [0.0, 0.0, 7.873896]], "positions": [[1.30365, 1.59335, -0.196875], [4.20065, 1.30365, 0.196875], [1.59335, 4.49035, -0.196875], [4.49035, 4.20065, 0.196875], [0.289659, 0.0, 1.968474], [2.607341, 2.897, 1.968474], [1.30365, 1.59335, 4.133823], [4.20065, 1.30365, 3.740073], [1.59335, 4.49035, 4.133823], [4.49035, 4.20065, 3.740073], [-0.289659, 0.0, 5.905422], [3.186659, 2.897, 5.905422], [0.0, 0.0, 0.0], [2.897, 2.897, 0.0], [0.0, 0.0, 3.936948], [2.897, 2.897, 3.936948], [2.897, 0.0, 1.968474], [0.0, 2.897, 1.968474], [2.897, 0.0, 5.905422], [0.0, 2.897, 5.905422]]}, "structure_after_relaxing_A": {"symbols": ["O", "O", "O", "O", "O", "O", "O", "O", "O", "O", "O", "O", "Nb", "Nb", "Nb", "Nb", "K", "K", "K", "K"], "cell": [[5.794, 0.0, 0.0], [0.0, 5.794, 0.0], [0.0, 0.0, 7.92083]], "positions": [[1.44851, 1.44849, 7.920824], [4.34551, 1.44851, 7e-06], [1.44849, 4.34549, 7.920824], [4.34549, 4.34551, 7e-06], [-2.2e-05, 3e-05, 1.980208], [2.897022, 2.89703, 1.980208], [1.44851, 1.44849, 3.960422], [4.34551, 1.44851, 3.960408], [1.44849, 4.34549, 3.960422], [4.34549, 4.34551, 3.960408], [5.794022, -3e-05, 5.940623], [2.896978, 2.89697, 5.940623], [0.0, 0.0, 0.0], [2.897, 2.897, 0.0], [0.0, 0.0, 3.960415], [2.897, 2.897, 3.960415], [2.897092, -3.4e-05, 1.980208], [-9.2e-05, 2.896966, 1.980208], [2.896908, 3.4e-05, 5.940623], [9.2e-05, 2.897034, 5.940623]]}}, {"material": "BaSn₀.₇₅Ti₀.₂₅O₃", "is_an_ordered_model_of_an_alloy": true, "strains_along_the_cell_vectors_in_the_plane_percent": [0.0, 0.0], "principal_strains_in_the_plane_percent": [0.0, 0.0], "strain_along_the_growth_percent": -0.0, "mean_bonds_A": {"Sn–O": 2.066, "Ti–O": 1.996}, "mean_B_O_B_angles_degrees": {"in the plane": 180.0, "across the plane": 180.0}, "electronic_permittivity_r2scan": 4.58, "share_of_exact_exchange": 0.219, "orbitals_of_the_edges_r2scan": {"valence": {"O 2p": 1.0}, "conduction": {"O 2s": 0.212, "O 2p": 0.163, "Sn 5s": 0.534, "Ti 4s": 0.023, "Ti 3d": 0.012, "Ba 5s": 0.008, "Ba 6s": 0.044}}, "gap_eV": {"r²SCAN": 2.937, "HSE06": 3.878, "dielectric-dependent hybrid": 4.314, "that hybrid with spin–orbit coupling": 4.315}, "structure_before_relaxing_A": {"symbols": ["O", "O", "O", "O", "O", "O", "O", "O", "O", "O", "O", "O", "Sn", "Sn", "Sn", "Ti", "Ba", "Ba", "Ba", "Ba"], "cell": [[5.794, 0.0, 0.0], [0.0, 5.794, 0.0], [0.0, 0.0, 8.194]], "positions": [[1.30365, 1.59335, -0.204849], [4.20065, 1.30365, 0.204849], [1.59335, 4.49035, -0.204849], [4.49035, 4.20065, 0.204849], [0.289702, 0.0, 2.0485], [2.607298, 2.897, 2.0485], [1.30365, 1.59335, 4.301849], [4.20065, 1.30365, 3.892151], [1.59335, 4.49035, 4.301849], [4.49035, 4.20065, 3.892151], [-0.289702, 0.0, 6.1455], [3.186702, 2.897, 6.1455], [0.0, 0.0, 0.0], [2.897, 2.897, 0.0], [0.0, 0.0, 4.097], [2.897, 2.897, 4.097], [2.897, 0.0, 2.0485], [0.0, 2.897, 2.0485], [2.897, 0.0, 6.1455], [0.0, 2.897, 6.1455]]}, "structure_after_relaxing_A": {"symbols": ["O", "O", "O", "O", "O", "O", "O", "O", "O", "O", "O", "O", "Sn", "Sn", "Sn", "Ti", "Ba", "Ba", "Ba", "Ba"], "cell": [[5.794, 0.0, 0.0], [0.0, 5.794, 0.0], [6.8e-05, -0.000128, 8.193806]], "positions": [[1.448775, 1.449963, 8.193728], [4.343908, 1.448708, 0.000113], [1.45016, 4.345164, 8.193693], [4.345293, 4.343909, 7.8e-05], [0.000148, -7e-05, 2.056416], [2.8969, 2.896948, 2.108402], [1.482907, 1.482347, 4.096964], [4.311585, 1.482773, 4.096812], [1.482483, 4.311099, 4.096994], [4.311161, 4.311526, 4.096842], [5.793919, -5.8e-05, 6.13739], [2.897167, 2.896924, 6.085404], [0.0, 0.0, 0.0], [2.897, 2.897, 0.0], [3.4e-05, -6.4e-05, 4.096903], [2.897034, 2.896936, 4.096903], [2.897012, 5e-06, 2.077075], [3.2e-05, 2.897013, 2.077108], [2.897056, -0.000133, 6.116731], [3.6e-05, 2.896859, 6.116698]]}}], "superlattice": {"thicknesses_A": {"BaSn₀.₇₅Ti₀.₂₅O₃": 22.5, "KNbO₃": 25.7}, "atoms_held": [1, 3, 6, 8, 11, 14, 17, 20, 23, 26, 29, 31, 34, 36, 39, 42, 45, 48, 51, 53, 56, 59, 63, 66, 70, 73, 76, 79, 82, 85, 89, 92, 95, 98, 102, 105, 108, 111, 115, 118], "structure_before_relaxing_A": {"symbols": ["O", "O", "O", "O", "O", "O", "O", "O", "O", "O", "O", "O", "O", "O", "O", "O", "O", "O", "O", "O", "O", "O", "O", "O", "O", "O", "O", "O", "O", "O", "O", "O", "O", "Sn", "Sn", "Sn", "Sn", "Sn", "Sn", "Sn", "Sn", "Ti", "Ti", "Ti", "Ba", "Ba", "Ba", "Ba", "Ba", "Ba", "Ba", "Ba", "Ba", "Ba", "Ba", "O", "O", "O", "O", "O", "O", "O", "O", "O", "O", "O", "O", "O", "O", "O", "O", "O", "O", "O", "O", "O", "O", "O", "O", "O", "O", "O", "O", "O", "O", "O", "O", "O", "O", "O", "O", "O", "O", "O", "Nb", "Nb", "Nb", "Nb", "Nb", "Nb", "Nb", "Nb", "Nb", "Nb", "Nb", "Nb", "Nb", "K", "K", "K", "K", "K", "K", "K", "K", "K", "K", "K", "K", "K"], "cell": [[5.794, 0.0, 0.0], [0.0, 5.794, 0.0], [0.000187, -0.000352, 48.275664]], "positions": [[1.448894, 1.449739, 48.275586], [1.448775, 1.449963, 8.193728], [1.448843, 1.449835, 16.387534], [4.343976, 1.44858, 8.193919], [4.344044, 1.448452, 16.387725], [1.450279, 4.34494, 48.275551], [1.45016, 4.345164, 8.193693], [1.450228, 4.345036, 16.387499], [4.345361, 4.343781, 8.193884], [4.345429, 4.343653, 16.38769], [0.000148, 5.79393, 2.056416], [0.000216, 5.793802, 10.250222], [0.000284, 5.793674, 18.444028], [2.8969, 2.896948, 2.108402], [2.896968, 2.89682, 10.302208], [2.897036, 2.896692, 18.496014], [1.482907, 1.482347, 4.096964], [1.482975, 1.482219, 12.29077], [1.483043, 1.482091, 20.484576], [4.311585, 1.482773, 4.096812], [4.311653, 1.482645, 12.290618], [4.311721, 1.482517, 20.484424], [1.482483, 4.311099, 4.096994], [1.482551, 4.310971, 12.2908], [1.482619, 4.310843, 20.484606], [4.311161, 4.311526, 4.096842], [4.311229, 4.311398, 12.290648], [4.311297, 4.31127, 20.484454], [5.793919, 5.793942, 6.13739], [5.793987, 5.793814, 14.331196], [2.897167, 2.896924, 6.085404], [2.897235, 2.896796, 14.27921], [2.897303, 2.896668, 22.473016], [0.0, -0.0, 0.0], [6.8e-05, 5.793872, 8.193806], [0.000136, 5.793744, 16.387612], [2.897068, 2.896872, 8.193806], [2.897136, 2.896744, 16.387612], [3.4e-05, 5.793936, 4.096903], [0.000102, 5.793808, 12.290709], [0.00017, 5.79368, 20.484515], [2.897034, 2.896936, 4.096903], [2.897102, 2.896808, 12.290709], [2.89717, 2.89668, 20.484515], [2.897012, 5e-06, 2.077075], [2.89708, 5.793877, 10.270881], [2.897148, 5.793749, 18.464687], [3.2e-05, 2.897013, 2.077108], [0.0001, 2.896885, 10.270914], [0.000168, 2.896757, 18.46472], [2.897056, 5.793867, 6.116731], [2.897124, 5.793739, 14.310537], [3.6e-05, 2.896859, 6.116698], [0.000104, 2.896731, 14.310504], [0.000172, 2.896603, 22.50431], [1.448697, 1.448138, 24.513168], [1.448697, 1.448138, 32.433998], [1.448697, 1.448138, 40.354828], [4.345697, 1.448158, 24.513181], [4.345697, 1.448158, 32.434011], [4.345697, 1.448158, 40.354841], [4.34551, 1.44851, 7e-06], [1.448677, 4.345138, 24.513168], [1.448677, 4.345138, 32.433998], [1.448677, 4.345138, 40.354828], [4.345677, 4.345158, 24.513181], [4.345677, 4.345158, 32.434011], [4.345677, 4.345158, 40.354841], [4.34549, 4.34551, 7e-06], [0.000165, 5.793678, 26.493382], [0.000165, 5.793678, 34.414212], [0.000165, 5.793678, 42.335042], [2.897209, 2.896678, 26.493382], [2.897209, 2.896678, 34.414212], [2.897209, 2.896678, 42.335042], [1.448697, 1.448138, 28.473596], [1.448697, 1.448138, 36.394426], [1.448697, 1.448138, 44.315256], [4.345697, 1.448158, 28.473582], [4.345697, 1.448158, 36.394412], [4.345697, 1.448158, 44.315242], [1.448677, 4.345138, 28.473596], [1.448677, 4.345138, 36.394426], [1.448677, 4.345138, 44.315256], [4.345677, 4.345158, 28.473582], [4.345677, 4.345158, 36.394412], [4.345677, 4.345158, 44.315242], [0.000209, 5.793618, 22.532967], [0.000209, 5.793618, 30.453797], [0.000209, 5.793618, 38.374627], [0.000209, 5.793618, 46.295457], [2.897165, 2.896618, 30.453797], [2.897165, 2.896618, 38.374627], [2.897165, 2.896618, 46.295457], [0.000187, 5.793648, 24.513174], [0.000187, 5.793648, 32.434004], [0.000187, 5.793648, 40.354834], [2.897187, 2.896648, 24.513174], [2.897187, 2.896648, 32.434004], [2.897187, 2.896648, 40.354834], [2.897, 2.897, -0.0], [0.000187, 5.793648, 28.473589], [0.000187, 5.793648, 36.394419], [0.000187, 5.793648, 44.315249], [2.897187, 2.896648, 28.473589], [2.897187, 2.896648, 36.394419], [2.897187, 2.896648, 44.315249], [2.897279, 5.793614, 26.493382], [2.897279, 5.793614, 34.414212], [2.897279, 5.793614, 42.335042], [5.794095, 2.896614, 26.493382], [5.794095, 2.896614, 34.414212], [5.794095, 2.896614, 42.335042], [2.897095, 5.793682, 22.532967], [2.897095, 5.793682, 30.453797], [2.897095, 5.793682, 38.374627], [2.897095, -0.000318, 46.295457], [0.000279, 2.896682, 30.453797], [0.000279, 2.896682, 38.374627], [0.000279, 2.896682, 46.295457]]}, "structure_after_relaxing_A": {"symbols": ["O", "O", "O", "O", "O", "O", "O", "O", "O", "O", "O", "O", "O", "O", "O", "O", "O", "O", "O", "O", "O", "O", "O", "O", "O", "O", "O", "O", "O", "O", "O", "O", "O", "Sn", "Sn", "Sn", "Sn", "Sn", "Sn", "Sn", "Sn", "Ti", "Ti", "Ti", "Ba", "Ba", "Ba", "Ba", "Ba", "Ba", "Ba", "Ba", "Ba", "Ba", "Ba", "O", "O", "O", "O", "O", "O", "O", "O", "O", "O", "O", "O", "O", "O", "O", "O", "O", "O", "O", "O", "O", "O", "O", "O", "O", "O", "O", "O", "O", "O", "O", "O", "O", "O", "O", "O", "O", "O", "O", "Nb", "Nb", "Nb", "Nb", "Nb", "Nb", "Nb", "Nb", "Nb", "Nb", "Nb", "Nb", "Nb", "K", "K", "K", "K", "K", "K", "K", "K", "K", "K", "K", "K", "K"], "cell": [[5.794, 0.0, 0.0], [0.0, 5.794, 0.0], [0.000187, -0.000352, 48.275664]], "positions": [[1.480581, 1.485617, 48.365968], [1.448775, 1.449963, 8.193728], [1.448877, 1.450187, 16.388929], [4.343976, 1.44858, 8.193919], [4.340845, 1.449017, 16.390429], [1.480221, 4.30662, 48.364827], [1.45016, 4.345164, 8.193693], [1.449691, 4.343315, 16.38896], [4.345361, 4.343781, 8.193884], [4.341705, 4.342818, 16.390477], [-0.000988, 5.792376, 2.055307], [0.000216, 5.793802, 10.250222], [-0.001245, 5.792816, 18.455062], [2.896272, 2.89723, 2.094352], [2.896968, 2.89682, 10.302208], [2.889685, 2.895809, 18.499968], [1.483005, 1.48372, 4.098512], [1.482975, 1.482219, 12.29077], [1.464636, 1.506484, 20.480259], [4.308983, 1.483659, 4.098694], [4.311653, 1.482645, 12.290618], [4.313314, 1.497651, 20.478278], [1.482767, 4.309399, 4.099399], [1.482551, 4.310971, 12.2908], [1.464554, 4.284546, 20.480218], [4.308721, 4.309956, 4.099624], [4.311229, 4.311398, 12.290648], [4.312652, 4.293629, 20.478468], [5.79359, 5.794272, 6.135841], [5.793987, 5.793814, 14.331196], [2.896314, 2.896395, 6.087719], [2.897235, 2.896796, 14.27921], [2.916692, 2.893857, 22.556997], [-0.006943, -0.00037, -0.00245], [6.8e-05, 5.793872, 8.193806], [-0.000692, 5.793332, 16.397237], [2.897068, 2.896872, 8.193806], [2.895311, 2.896356, 16.380322], [-0.000705, 5.793644, 4.094748], [0.000102, 5.793808, 12.290709], [-0.008257, 5.792436, 20.509415], [2.895791, 2.896669, 4.104593], [2.897102, 2.896808, 12.290709], [2.87781, 2.895463, 20.437641], [2.895735, -0.000525, 2.082353], [2.89708, 5.793877, 10.270881], [2.896033, 5.792908, 18.504133], [-0.003898, 2.896804, 2.082197], [0.0001, 2.896885, 10.270914], [-0.005626, 2.89582, 18.466176], [2.896684, 5.79372, 6.118485], [2.897124, 5.793739, 14.310537], [-0.000414, 2.896655, 6.118479], [0.000104, 2.896731, 14.310504], [-0.060171, 2.897235, 22.431326], [1.461431, 1.489432, 24.504548], [1.448697, 1.448138, 32.433998], [1.40866, 1.420604, 40.358302], [4.395943, 1.436471, 24.510612], [4.345697, 1.448158, 32.434011], [4.303036, 1.477753, 40.358445], [4.306143, 1.481855, 0.090051], [1.470194, 4.311356, 24.506576], [1.448677, 4.345138, 32.433998], [1.408444, 4.37291, 40.358477], [4.388876, 4.361551, 24.506957], [4.345677, 4.345158, 32.434011], [4.302959, 4.315118, 40.358835], [4.305554, 4.311986, 0.08877], [0.022753, 5.765124, 26.488881], [0.000165, 5.793678, 34.414212], [-0.004565, 5.793785, 42.336328], [2.923526, 2.868169, 26.501441], [2.897209, 2.896678, 34.414212], [2.889731, 2.896066, 42.338938], [1.410857, 1.415849, 28.475443], [1.448697, 1.448138, 36.394426], [1.483078, 1.483448, 44.317085], [4.378984, 1.409843, 28.473402], [4.345697, 1.448158, 36.394412], [4.368622, 1.421961, 44.314236], [1.477713, 4.312999, 28.471986], [1.448677, 4.345138, 36.394426], [1.483591, 4.309915, 44.317188], [4.312955, 4.319747, 28.476063], [4.345677, 4.345158, 36.394412], [4.368925, 4.369957, 44.314343], [0.027009, 5.791388, 22.569593], [0.001958, 5.766498, 30.452991], [0.000209, 5.793618, 38.374627], [0.029696, 5.793987, 46.256979], [2.89882, 2.869146, 30.456389], [2.897165, 2.896618, 38.374627], [2.915001, 2.896249, 46.322097], [-0.176593, 5.798275, 24.534692], [0.000187, 5.793648, 32.434004], [0.190254, 5.793684, 40.366091], [2.720902, 2.902263, 24.476131], [2.897187, 2.896648, 32.434004], [3.085039, 2.896309, 40.353692], [2.889041, 2.896633, -0.00113], [-0.002697, 5.991673, 28.486784], [0.000187, 5.793648, 36.394419], [-0.20457, 5.793402, 44.330767], [2.895187, 3.099658, 28.457802], [2.897187, 2.896648, 36.394419], [2.702475, 2.896665, 44.30319], [2.841591, 5.857711, 26.496285], [2.897279, 5.793614, 34.414212], [2.893148, 5.793994, 42.337218], [5.749833, 2.955541, 26.517786], [5.794095, 2.896614, 34.414212], [5.788063, 2.896421, 42.337636], [2.848069, 5.794732, 22.44416], [2.896429, 5.845125, 30.480287], [2.897095, 5.793682, 38.374627], [2.83274, -0.001077, 46.308147], [-0.000418, 2.949369, 30.4808], [0.000279, 2.896682, 38.374627], [-0.060491, 2.895011, 46.305466]]}}, "run_times": ["r²SCAN relaxation of a strained layer in the DFT code, 4 runs (20 atoms): 63 to 134 s each on 16 vCPUs (Intel Xeon).", "r²SCAN bands and permittivity of a strained layer in the DFT code, 2 runs (20 atoms): 90 to 343 s each on 16 vCPUs (Intel Xeon).", "r²SCAN, HSE06, dielectric-dependent hybrid and spin–orbit levels of a strained layer in the DFT code, 2 runs (20 atoms): 206 to 382 s each on 16 vCPUs (Intel Xeon).", "r²SCAN relaxation of the superlattice (120 atoms): 641 s on 16 vCPUs (Intel Xeon)."]}